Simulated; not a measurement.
{"subject": "Segregation of N as an interstitial to the coincidence interface of NiAl(110) with bcc Ta(110)", "series": ["Guests as interstitials at the coincidence interface of NiAl(110) with bcc Ta(110), in which the guest changes", "N as an interstitial at the interfaces of NiAl (CsCl type), in which the other material or the faces that meet changes"], "method": "Plane-wave PAW r²SCAN, at a cutoff of 510 eV, with no spin–orbit coupling, zero-point energy or entropy. The periodic cell has 132 sites and one guest for every 0.70 nm² of the interface, 8.6 Å from its images. Its size is fixed, and its second interface, whose atoms are held, is 16.5 Å away across the NiAl. The learned potential PET-MAD proposed forms at the interface from 66 starts. r²SCAN relaxed 5 of those forms, mostly the likeliest to be lowest. The perfect crystal, in a cell of 128 sites, was searched likewise. Throughout, the perfect crystal included, the guest is an added atom. It may prefer another sort of site, which isn't compared here. The interface has more symmetry than the whole cell, so some of the forms that were relaxed may be near copies. Only the lowest of any that match is listed. A guest beside a vacancy wasn't tried, and a large one may lie lower there. Nor was it tried on the sites of the Ta or inside that, where it may lie lower. Relaxations ran to 0.015 eV/Å, looser than the program's default, on 6 k-points with a Gaussian smearing of 0.25 eV. Each energy is a single point on 34 k-points, at a smearing of 0.15 eV, with a search for lower electronic states, extrapolated to no smearing. In those the program solves a few k-points and interpolates to the rest, which isn't its default, and the search's trials take a coarser mesh. The other cells' meshes are about as dense. The other methods are such single points on r²SCAN's lowest structures, scaled to their own volume of NiAl: PBEsol (480 eV, lengths × 0.9993) and RPBE (480 eV, lengths × 1.0186). Neighbours are an element's atoms up to 1.25 times as far as its nearest. A segregation energy is a form's energy less that of the guest's lowest form in the perfect crystal, so a negative one means that the interface binds it. Whether the guest would dissolve or precipitate isn't tested.", "known_errors": "In our tests on 6 cases at interfaces, twice the area moved the lowest segregation energy by 0.04 eV on average (8% of the mean size, and at most 0.11 eV), and the change in the work of separation by 0.07 eV on average (8% of the mean size, and at most 0.18 eV). Harder searches on other potentials found a form over 0.05 eV lower, in the bulk or at the interface, in none of 20 random cases, and on the faces in 4 of 20. None of those tests had a compound wire or SiO2. An added guest in a conducting compound has many forms. ", "lab_check": "Too few measurements could be compared to pass or fail our segregation energies at interfaces. Against the only one, a loosely measured enthalpy at Al's interface with Al₂O₃, r²SCAN bound the guest too weakly, by 57% of the measured size.", "clean_interface": {"method": "r²SCAN", "surface_cells_of_wire_and_partner": [2, 3], "angle_between_their_shortest_lattice_vectors_deg": 0.0, "wire_strain_percent": 0, "partner_principal_strains_percent": [0.1, 0.1], "wire_thickness_A": 16.5, "partner_thickness_A": 9.3, "wire_atoms_in_a_full_layer": 12, "wire_atoms_added_at_the_interface": 12, "wires_outer_layers": [{"atoms": 12, "spacing_from_the_partners_first_layer_A": 2.31}], "pairs_across_the_interface": {"Al-Ta": {"shortest_A": 2.77, "within_3.49_A": {"pairs_per_nm2": 25.9, "mean_A": 2.9}}, "Ni-Ta": {"shortest_A": 2.67, "within_3.53_A": {"pairs_per_nm2": 25.9, "mean_A": 2.96}}}, "work_of_separation_J_m2": 3.84, "parted_face": "The faces keep the interface's own arrangement or number of atoms, so they aren't both perfect.", "work_of_adhesion_against_a_perfect_face_J_m2": 3.85, "work_of_parting_one_layer_within_the_wire_J_m2": 3.53, "found_by": "learned potentials' searches over translations and the number of the wire's formula units, with the lowest forms relaxed in r²SCAN. The orientation and termination were chosen, and the interface was kept sharp."}, "in_the_perfect_crystal": [{"form": "interstitial", "r²SCAN": {"nearest_site_of_the_clean_cell_A": 1.43, "guest_to_neighbours_A": {"Ni": [1.85, 1.85], "Al": [1.98, 1.98, 1.98, 1.98]}, "guest_Voronoi_volume_A3": 7.3, "largest_move_of_the_host_A": 0.42, "guest_Bader_charge_e": -2.29}}, {"form": "interstitial", "r²SCAN": {"nearest_site_of_the_clean_cell_A": 1.43, "guest_to_neighbours_A": {"Al": [1.79, 1.79], "Ni": [2.0, 2.0, 2.0, 2.0]}, "guest_Voronoi_volume_A3": 7.2, "largest_move_of_the_host_A": 0.35, "guest_Bader_charge_e": -1.92, "above_the_lowest_eV": 0.16}}], "at_the_interface": [{"form": "interstitial, 1.4 Å from the plane, towards the Ta", "r²SCAN": {"nearest_site_of_the_clean_cell_A": 1.92, "guest_to_neighbours_A": {"Ta": [2.05, 2.05, 2.08, 2.12, 2.12]}, "guest_Voronoi_volume_A3": 10.6, "largest_move_of_the_host_A": 0.15, "guest_Bader_charge_e": -1.73, "segregation_energy_eV": -4.07}}, {"form": "interstitial, 1.4 Å from the plane, towards the Ta", "r²SCAN": {"nearest_site_of_the_clean_cell_A": 1.31, "guest_to_neighbours_A": {"Ta": [2.04, 2.05, 2.08, 2.17, 2.17]}, "guest_Voronoi_volume_A3": 10.7, "largest_move_of_the_host_A": 0.87, "guest_Bader_charge_e": -1.74, "segregation_energy_eV": -3.51}}, {"form": "interstitial, 1.4 Å from the plane, towards the Ta", "r²SCAN": {"nearest_site_of_the_clean_cell_A": 1.3, "guest_to_neighbours_A": {"Ta": [2.04, 2.05, 2.08, 2.17, 2.18]}, "guest_Voronoi_volume_A3": 10.7, "largest_move_of_the_host_A": 0.88, "guest_Bader_charge_e": -1.74, "segregation_energy_eV": -3.44}}, {"form": "interstitial, on the plane", "r²SCAN": {"nearest_site_of_the_clean_cell_A": 1.56, "guest_to_neighbours_A": {"Ni": [1.87], "Al": [2.04, 2.07], "Ta": [2.07, 2.1, 2.11]}, "guest_Voronoi_volume_A3": 8.7, "largest_move_of_the_host_A": 0.31, "guest_Bader_charge_e": -2.01, "segregation_energy_eV": -2.3}}], "lowest_form": {"segregation_energy_eV": {"r²SCAN": -4.07, "PBEsol": -3.99, "RPBE": -3.88}, "agreement": "The methods agree on the sign. In r²SCAN, PBEsol and RPBE the interface binds the guest. They span 0.19 eV, or 5% of the largest."}, "cohesion": {"method": "The cell is parted between its two materials by 13 Å of vacuum, with a dipole correction, and relaxed. The change in the work of separation is the guest's energy on the faces less that in its lowest form at the interface (Rice and Wang's measure), so a positive one strengthens it and a negative one embrittles it. This is ideal brittle parting, with no plasticity, and it matters only as far as the guest gathers there. r²SCAN relaxed 3 of the potential's forms on the faces. The two materials stay joined at the cell's second interface.", "lab_check": "This sort missed its lab check, of the sign of a guest's effect on adhesion. With the guest in the lowest form that counted on either face, r²SCAN (in some cases r²SCAN+rVV10) had the right sign in 12 of 13 cases where it lowers a measured adhesion, and in 6 of 11 where it raises one (3 of 11 before we found values on oxides' faces unsound, and stopped counting them). With the guest kept on the wire's face those were 9 of 13 and 9 of 11. Most of the measurements are loose, and a bare face can be far more reactive than a real one.", "doubts": ["Some of these results are doubtful; see the notes after them."], "with_the_guest_on_the_face_of_the_wire": {"form": "added, 0.3 Å beyond the outermost plane of the face of NiAl", "r²SCAN": {"guest_to_neighbours_A": {"Ni": [1.84, 1.84], "Al": [1.97, 1.97, 2.27]}, "largest_move_of_the_host_A": 0.37, "guest_Bader_charge_e": -1.99, "change_in_work_function_eV": -0.15, "segregation_energy_eV": -1.8}, "change_in_work_of_separation_eV_per_guest": {"r²SCAN": 2.27, "PBEsol": 2.28, "RPBE": 2.24}, "at_this_coverage": {"r²SCAN": {"J_m2": 0.52, "percent_of_the_clean_work": 13.6}}, "agreement": "The methods agree on the sign. In r²SCAN, PBEsol and RPBE it raises the work of this parting, which isn't the easiest. They span 0.04 eV, or 2% of the largest."}, "with_the_guest_on_the_face_of_the_other_material": {"form": "added, 0.2 Å beyond the outermost plane of the face of Ta", "r²SCAN": {"guest_to_neighbours_A": {"Ta": [2.01, 2.01, 2.23, 2.23, 2.43]}, "largest_move_of_the_host_A": 0.37, "guest_Bader_charge_e": -1.73, "change_in_work_function_eV": -0.12, "segregation_energy_eV": -4.72}, "change_in_work_of_separation_eV_per_guest": {"r²SCAN": -0.64, "PBEsol": -0.44, "RPBE": -0.55}, "at_this_coverage": {"r²SCAN": {"J_m2": -0.15, "percent_of_the_clean_work": -3.8}}, "agreement": "The methods agree on the sign. In r²SCAN, PBEsol and RPBE it lowers the work of separation of the interface. They span 0.20 eV, or 31% of the largest."}, "notes_on_the_results": {"doubts": ["The clean NiAl parts more easily within itself, so this isn't where the joint would break, and its own atoms may also gain by staying on the other face."]}}, "structure": {"about": "The lowest form at the interface, relaxed in r²SCAN, in Å, from the guest outwards. The interface is normal to z.", "cell": [[8.591, 0.0, 0.0], [2.864, 8.099, 0.0], [1.908, 0.719, 25.813]], "atoms": "N 0.00 0.00 0.00; Ta 1.33 1.53 -0.29; Ta -1.33 -1.53 -0.29; Ta 0.01 0.00 2.08; Ta -1.58 1.39 -0.24; Ta 1.58 -1.39 -0.24; Ni 1.51 0.01 -2.64; Ni -1.52 -0.02 -2.64; Al -0.05 2.03 -2.62; Al 0.04 -2.04 -2.62; Ta -2.87 -0.01 2.08; Ta 2.89 0.00 2.08; Ta 0.90 -2.73 2.13; Ta -0.93 2.73 2.12; Ta 1.95 2.73 2.13; Ta -1.98 -2.72 2.14; Ta 0.02 -4.04 -0.31; Al 2.84 2.07 -2.62; Al -2.85 -2.08 -2.62; Al 2.89 -2.06 -2.59; Al -2.90 2.05 -2.59; Ta 4.15 1.41 -0.27; Ta -4.16 -1.41 -0.27; Al 0.00 -0.01 -4.60; Ta 1.00 1.38 4.41; Ta -0.98 -1.35 4.46; Ta -1.87 1.36 4.39; Ta -2.90 -4.05 -0.31; Ni -1.44 -4.05 -2.54; Ta 1.89 -1.35 4.44; Ni -4.30 0.00 -2.57; Ni 1.43 -4.05 -2.58; Ni 1.43 2.00 -4.63; Ni -1.46 1.99 -4.63; Ni -1.44 -2.02 -4.63; Ni 1.45 -2.01 -4.63; Al 2.88 -0.01 -4.64; Al -2.88 -0.01 -4.64; Ta 4.81 2.71 2.09; Ta -4.84 -2.71 2.10; Ta -0.04 4.03 4.41; Ta 3.86 1.37 4.39; Ta -3.84 -1.35 4.43; Al -0.01 -4.05 -4.61; Ni -4.30 -4.06 -2.58; Ta 2.82 4.03 4.41; Ni 4.29 2.00 -4.62; Ni -4.30 -2.02 -4.63; Ta 0.32 0.06 6.72; Al -2.86 -4.07 -4.61; Ni 1.42 -0.02 -6.64; Ni -1.43 -0.01 -6.64; Al -0.01 2.01 -6.64; Al 0.00 -2.04 -6.64; Ta -5.73 -4.05 -0.32; Ta -2.55 0.06 6.72; Ta 0.62 -2.77 6.72; Ta -0.96 2.70 6.79; Ta 3.18 0.06 6.72; Al 2.86 2.01 -6.65; Al -2.87 2.01 -6.65; Al -2.87 -2.04 -6.65; Al 2.86 -2.04 -6.65; Ta 1.91 2.70 6.79; Ta -2.24 -2.77 6.72; Ni -1.44 -4.06 -6.63; Ni 1.43 -4.06 -6.63; Ni -4.30 -0.02 -6.66; Ta 3.48 -2.77 6.72; Ta 5.69 4.03 4.39; Al -5.73 -4.06 -4.62; Al 0.00 -0.02 -8.66; Ta 4.77 2.70 6.79; Ni -4.30 -4.07 -6.63; Ni 1.43 2.00 -8.67; Ni -1.43 2.00 -8.67; Ni -1.43 -2.04 -8.67; Ni 1.43 -2.04 -8.68; Al 2.86 -0.02 -8.67; Al -2.86 -0.02 -8.67; Ni 0.48 -1.35 9.02; Al -1.00 0.71 9.08; Al 1.87 0.71 9.08; Ni -2.39 -1.35 9.02; Ni 0.47 2.71 9.05; Al 0.00 -4.07 -8.66; Ni 3.34 -1.35 9.02; Al -0.92 -3.40 9.08; Ni -2.39 2.71 9.05; Ni 4.29 2.00 -8.67; Al 1.94 -3.40 9.08; Ni -4.30 -2.04 -8.68; Al -2.87 -4.07 -8.66; Ni 3.34 2.71 9.05; Al 4.73 0.71 9.08; Al -3.78 -3.40 9.08; Ni 1.43 -0.03 -10.69; Ni -1.43 -0.03 -10.69; Al 0.00 2.00 -10.69; Al 0.00 -2.05 -10.69; Ni 0.46 0.66 11.08; Al -5.73 -4.07 -8.66; Al -0.96 -1.34 11.07; Al 2.86 2.00 -10.69; Al -2.87 2.00 -10.69; Al 2.86 -2.05 -10.69; Al -2.87 -2.05 -10.69; Al 1.91 -1.34 11.07; Ni -2.40 0.66 11.08; Al -0.96 2.71 11.09; Ni -4.30 -0.03 -10.69; Ni 1.43 -4.07 -10.68; Ni -1.43 -4.07 -10.69; Al 1.90 2.71 11.09; Ni 0.48 -3.34 11.08; Ni 3.33 0.66 11.08; Al -3.82 -1.34 11.07; Ni -2.38 -3.34 11.09; Ni 3.35 -3.34 11.08; Ni -4.30 -4.07 -10.69; Al 4.77 2.71 11.09; Al -0.01 -0.03 -12.71; Ni 1.43 1.99 -12.71; Ni -1.43 2.00 -12.71; Ni 1.43 -2.06 -12.71; Ni -1.43 -2.05 -12.72; Al 2.86 -0.03 -12.71; Al -2.87 -0.03 -12.71; Al 0.00 -4.08 -12.71; Ni -4.30 1.99 -12.71; Ni -4.30 -2.05 -12.72; Al -2.86 -4.08 -12.71; Al -5.73 -4.08 -12.71"}, "run_times": ["relaxations with the learned potential PET-MAD, which propose the guest's sites, 3 runs (128 to 132 atoms): 105 to 159 s each on 16 vCPUs (AMD EPYC, Intel Xeon).", "r²SCAN relaxation, 14 runs (128 to 133 atoms): 128 to 3,114 s each on 8 vCPUs (AMD EPYC, Intel Xeon).", "r²SCAN single point, with a search for lower electronic states, in the DFT code, 4 runs (128 to 132 atoms): 34 to 73 s each on one H200.", "PBEsol stresses of the perfect crystal, for its lattice, in the DFT code (2 atoms): 5 s on 16 vCPUs (AMD EPYC).", "PBEsol single point, with a search for lower electronic states, in the DFT code, 4 runs (129 to 133 atoms): 22 to 42 s each on one H100.", "PBEsol single point, with a search for lower electronic states, in the DFT code, 3 runs (128 to 133 atoms): 19 to 32 s each on one H200.", "RPBE stresses of the perfect crystal, for its lattice, in the DFT code (2 atoms): 7 s on 16 vCPUs (AMD EPYC).", "RPBE single point, with a search for lower electronic states, in the DFT code, 5 runs (128 to 133 atoms): 21 to 45 s each on one H100.", "r²SCAN single point, with a search for lower electronic states, in the DFT code, 8 runs (132 to 133 atoms): 623 to 6,746 s each on 16 vCPUs (AMD EPYC, AMD EPYC 9755, Intel Xeon).", "RPBE single point, with a search for lower electronic states, in the DFT code, 2 runs (132 to 133 atoms): 27 to 33 s each on one H200.", "r²SCAN relaxation, in which at least one calculation stopped for want of memory, 4 runs: 469 to 807 s each on 8 vCPUs (AMD EPYC).", "r²SCAN relaxation, 4 runs (132 to 133 atoms): 343 to 1,333 s each on 16 vCPUs (AMD EPYC, Intel Xeon)."]}